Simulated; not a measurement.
{"conductor": "Ta2N (anti-CdI2 type)", "space_group": "P-3m1 (164)", "shape": "a free-standing (10-10) film with both faces ending in Ta that, as cut, lies 0.89 Å above the next layer, of Ta", "atoms_in_the_bare_cut's_repeat": "Ta6N2", "nominal_thickness_nm_at_r²SCAN's_lattice": 0.71, "series": ["The (10-10) films of Ta2N (anti-CdI2 type) with both faces ending in Ta that, as cut, lies 0.89 Å above the next layer, of Ta", "Conductors' bare films of about 0.7 nm in thickness"], "about": "The ballistic conductance counts the channels that are open along the current, with the atoms at rest. It's the most that this perfect periodic structure could pass, with ideal contacts, and isn't a resistivity: a real line conducts far less once it's longer than a mean free path, and roughness can scatter its surface's states most.", "method": "Plane-wave PAW DFT in VASP, in r²SCAN, PBEsol, RPBE and PBEsol+SOC, at 450 eV, with the datasets N and Ta_pv, about 15 Å of vacuum and no dipole correction. The structure is r²SCAN's, and in PBEsol and RPBE it's scaled evenly to that method's own bulk volume, without being relaxed again. PBEsol+SOC adds spin–orbit coupling to PBEsol's converged potential, without further self-consistency. The self-consistent run, which gives the work function, has a Gaussian smearing of 0.06 eV, and k-points that span 60 Å or more. In its fixed potential we took the bands and their slopes at 1166 k-points in r²SCAN, on a mesh that is 3 times as fine near the Fermi level. Our own script then continued each level linearly across its cell of that mesh, found the chemical potential at 300 K, and averaged the number of open channels over the electrons' energies. The bulk's values are calculated likewise, along the same direction. The nominal thickness is that of a layer that holds the conductor's atoms at the bulk's mean volume for an atom. The excess energy is at 0 K, over as much of the bulk crystal as its atoms make, with the rest as Ta metal. That is a lower bound, as the conductor may form a richer compound before it can stand beside that element. 1 fΩ m² is 10⁻¹⁵ Ω m², and one quantum is 77.5 µS.", "structure_found_by": "It's a flat cut through the crystal. It keeps r²SCAN's bulk lattice along its plane, in the shortest repeat. PBEsol relaxed all its atoms, both as cut and from a shaken start with no symmetry. The shaken one ended no lower, to within 5 meV, so r²SCAN then relaxed the other. Longer repeats and other packings weren't searched, so it needn't be the lowest form, and a real film might reconstruct or break up. r²SCAN's relaxation has 0.1 eV of smearing, and k-points that span 40 Å or more. With those it also tried a start with parallel moments and one with mixed signs. The cell is 0.017 eV lower with moments, so it was relaxed again with them, and the other methods start from those. Each method's final run also started from larger moments, whose state is taken, with no further relaxation, if it's over 3 meV lower. Another magnetic order may be lower still.", "tests": "Our sums gave free electrons' exact conductance within 1% in one, two and three dimensions, but they can miscount at a node or a small gap, usually upwards, unless the mesh there is very fine. Several metals' bulk conductances are within about 1% of those that a second code, our DFT code, gave by another method, and CoSi's and CuAl2's within 3%. A finer mesh moved most tested bulks' by at most about 1%. In seven films, of Cu, Ru, Mo, NiAl, MoP, CoSi and NbAs, a cutoff of 600 eV, 5 Å more vacuum, denser k-points or a finer mesh for the bands moved r²SCAN's conductance by at most 1.1%, its excess energy by 0.4% and its work function by 0.03 eV (0.7%). ", "lab_check": "The conductance hasn't been checked against measurements. The work functions missed our check, on 24 clean faces of ten elements, in films of 1.5 nm or more, against Derry, Kern and Worth's recommended values (as arXiv:1902.07811 quotes them). On average r²SCAN's were 0.28 eV (5.9%) off, PBEsol's 0.20 eV (4.2%) and RPBE's 0.41 eV (8.7%), mostly too low, where our mark was 5%. Their changes between faces were 38 to 43% off, against a mark of 35%, though about 89% had the right sign.", "doubts": ["Some of these results are doubtful; see the notes after them."], "results": {"r²SCAN": {"ballistic_conductance_along": {"[1-210]": {"in_quanta_of_2e2_over_h_per_nm_of_width": 6.26, "per_area_of_the_cross_section_per_fOhm_m2": 0.683, "the_bulk's_per_fOhm_m2": 0.703, "over_the_bulk's": 0.972, "quanta_with_the_chemical_potential_shifted_by_eV": {"-0.2": 6.93, "-0.1": 6.02, "+0.1": 6.81, "+0.2": 7.47}, "percent_in_the_up_spin": 37, "conductivity_over_the_bulk's_if_all_states_had_one_lifetime": 0.534}, "[0001]": {"in_quanta_of_2e2_over_h_per_nm_of_width": 6.18, "per_area_of_the_cross_section_per_fOhm_m2": 0.674, "the_bulk's_per_fOhm_m2": 0.924, "over_the_bulk's": 0.73, "quanta_with_the_chemical_potential_shifted_by_eV": {"-0.2": 6.36, "-0.1": 5.65, "+0.1": 6.8, "+0.2": 6.75}, "percent_in_the_up_spin": 44, "conductivity_over_the_bulk's_if_all_states_had_one_lifetime": 0.367}}, "density_of_states_at_the_chemical_potential_per_eV_and_atom_of_the_conductor": 0.597, "the_bulk's_density_of_states": 0.38, "work_function_eV": 4.2, "excess_energy_eV_per_atom": 0.645, "excess_energy_per_nominal_surface_J_m2": 2.74, "moments_in_the_atoms'_spheres_muB": {"least": 0.0, "most": 0.18, "sum": 0.38}}, "PBEsol": {"lengths_scaled_by": 0.9957, "ballistic_conductance_along": {"[1-210]": {"in_quanta_of_2e2_over_h_per_nm_of_width": 7.36, "per_area_of_the_cross_section_per_fOhm_m2": 0.807, "the_bulk's_per_fOhm_m2": 0.692, "over_the_bulk's": 1.17, "quanta_with_the_chemical_potential_shifted_by_eV": {"-0.2": 8.53, "-0.1": 9.05, "+0.1": 6.98, "+0.2": 7.34}, "conductivity_over_the_bulk's_if_all_states_had_one_lifetime": 0.617}, "[0001]": {"in_quanta_of_2e2_over_h_per_nm_of_width": 6.95, "per_area_of_the_cross_section_per_fOhm_m2": 0.761, "the_bulk's_per_fOhm_m2": 0.911, "over_the_bulk's": 0.836, "quanta_with_the_chemical_potential_shifted_by_eV": {"-0.2": 6.62, "-0.1": 7.36, "+0.1": 6.57, "+0.2": 7.04}, "conductivity_over_the_bulk's_if_all_states_had_one_lifetime": 0.392}}, "density_of_states_at_the_chemical_potential_per_eV_and_atom_of_the_conductor": 0.786, "the_bulk's_density_of_states": 0.377, "work_function_eV": 4.27, "excess_energy_eV_per_atom": 0.679, "excess_energy_per_nominal_surface_J_m2": 2.91, "moments_in_the_atoms'_spheres_muB": "none"}, "RPBE": {"lengths_scaled_by": 1.009, "ballistic_conductance_along": {"[1-210]": {"in_quanta_of_2e2_over_h_per_nm_of_width": 7.27, "per_area_of_the_cross_section_per_fOhm_m2": 0.786, "the_bulk's_per_fOhm_m2": 0.679, "over_the_bulk's": 1.16, "quanta_with_the_chemical_potential_shifted_by_eV": {"-0.2": 8.54, "-0.1": 8.92, "+0.1": 6.18, "+0.2": 6.31}, "conductivity_over_the_bulk's_if_all_states_had_one_lifetime": 0.598}, "[0001]": {"in_quanta_of_2e2_over_h_per_nm_of_width": 7.06, "per_area_of_the_cross_section_per_fOhm_m2": 0.764, "the_bulk's_per_fOhm_m2": 0.893, "over_the_bulk's": 0.855, "quanta_with_the_chemical_potential_shifted_by_eV": {"-0.2": 6.44, "-0.1": 7.45, "+0.1": 6.01, "+0.2": 6.35}, "conductivity_over_the_bulk's_if_all_states_had_one_lifetime": 0.401}}, "density_of_states_at_the_chemical_potential_per_eV_and_atom_of_the_conductor": 0.836, "the_bulk's_density_of_states": 0.4, "work_function_eV": 4.08, "excess_energy_eV_per_atom": 0.588, "excess_energy_per_nominal_surface_J_m2": 2.46, "moments_in_the_atoms'_spheres_muB": "none"}, "PBEsol+SOC": {"lengths_scaled_by": 0.9957, "ballistic_conductance_along": {"[1-210]": {"in_quanta_of_2e2_over_h_per_nm_of_width": 6.58, "per_area_of_the_cross_section_per_fOhm_m2": 0.721, "the_bulk's_per_fOhm_m2": 0.655, "over_the_bulk's": 1.1, "quanta_with_the_chemical_potential_shifted_by_eV": {"-0.2": 7.74, "-0.1": 8.38, "+0.1": 6.13, "+0.2": 6.67}, "conductivity_over_the_bulk's_if_all_states_had_one_lifetime": 0.58}, "[0001]": {"in_quanta_of_2e2_over_h_per_nm_of_width": 6.0, "per_area_of_the_cross_section_per_fOhm_m2": 0.657, "the_bulk's_per_fOhm_m2": 0.859, "over_the_bulk's": 0.765, "quanta_with_the_chemical_potential_shifted_by_eV": {"-0.2": 5.64, "-0.1": 6.44, "+0.1": 5.6, "+0.2": 6.2}, "conductivity_over_the_bulk's_if_all_states_had_one_lifetime": 0.333}}, "density_of_states_at_the_chemical_potential_per_eV_and_atom_of_the_conductor": 0.73, "the_bulk's_density_of_states": 0.367}}, "agreement_on_the_conductance_per_area": {"[1-210]": {"range_across_methods_as_percent_of_their_mean": 16, "it_is": "within 3% of the bulk's in at least one method"}, "[0001]": {"range_across_methods_as_percent_of_their_mean": 15, "it_is": "below the bulk's in every method"}}, "inside_the_film": {"about": "In r²SCAN. The shares of the conductance along [1-210] weigh each state by its projections on the atoms' spheres, which favour d orbitals.", "layers": 8, "spacings_of_the_top_layers_in_the_bulk_and_here_A": [[0.888, 0.796], [0.888, 0.852], [0.888, 0.889]], "percent_of_the_conductance_by_layer_from_the_top": [["Ta", 23.2], ["Ta", 15.8], ["N", 1.8], ["Ta", 9.2], ["Ta", 9.2], ["N", 1.8], ["Ta", 15.8], ["Ta", 23.2]]}, "structure_in_r²SCAN": {"repeat_A": [[3.0754, 0.0, 0.0], [0.0, 4.8955, 0.0]], "currents'_directions": {"[1-210]": [1.0, 0.0, 0.0], "[0001]": [0.0, 1.0, 0.0]}, "atoms_A": [["Ta", 1.538, 6.146, 7.601], ["Ta", 0.0, 3.536, 8.396], ["N", 1.538, 4.85, 9.248], ["Ta", 0.0, 6.138, 10.138], ["Ta", 1.538, 3.654, 11.062], ["N", 0.0, 4.941, 11.952], ["Ta", 1.538, 6.255, 12.804], ["Ta", 0.0, 3.645, 13.599]], "their_moments_muB": [0.19, 0.02, 0.01, 0.0, 0.0, 0.01, 0.02, 0.19]}, "notes_on_the_results": {"doubts": ["It has moments in r²SCAN, unlike the bulk in these runs. r²SCAN tends to overestimate a metal's moments, so they may be too large or spurious.", "The methods differ by over half on the largest moment, which is part of their spread."]}, "run_times": ["r²SCAN relaxation of a bulk crystal, in VASP, 4 runs (1 to 3 atoms): 11 to 266 s each on 16 vCPUs (AMD EPYC, Intel Xeon).", "r²SCAN bands of a bulk crystal, in VASP (3 atoms): 279 s on 32 vCPUs (Intel Xeon).", "PBEsol relaxation of a bulk crystal, in VASP, 4 runs (1 to 3 atoms): 5 to 103 s each on 16 vCPUs (AMD EPYC, Intel Xeon).", "PBEsol bands of a bulk crystal, in VASP (3 atoms): 78 s on 32 vCPUs (AMD EPYC).", "RPBE relaxation of a bulk crystal, in VASP, 4 runs (1 to 3 atoms): 8 to 81 s each on 16 vCPUs (AMD EPYC).", "RPBE bands of a bulk crystal, in VASP (3 atoms): 139 s on 32 vCPUs (AMD EPYC).", "PBEsol bands with spin–orbit coupling of a bulk crystal, in VASP (3 atoms): 361 s on 32 vCPUs (Intel Xeon).", "PBEsol relaxation of a film, in VASP, 2 runs (8 atoms): 151 to 359 s each on 16 vCPUs (AMD EPYC).", "r²SCAN relaxation of a film, in VASP, 2 runs (8 atoms): 771 to 2,075 s each on 16 vCPUs (AMD EPYC, Intel Xeon).", "r²SCAN single point of a film, in VASP, 3 runs (8 atoms): 574 to 2,152 s each on 16 vCPUs (AMD EPYC, Intel Xeon).", "r²SCAN bands of a film, in VASP (8 atoms): 13,339 s on 16 vCPUs (AMD EPYC).", "r²SCAN single point of a bulk crystal, in VASP, 2 runs (1 to 3 atoms): 65 to 637 s each on 16 vCPUs (AMD EPYC, Intel Xeon).", "PBEsol bands of a film, in VASP (8 atoms): 5,230 s on 16 vCPUs (AMD EPYC).", "PBEsol single point of a film, in VASP (8 atoms): 286 s on 16 vCPUs (Intel Xeon).", "PBEsol single point of a bulk crystal, in VASP, 2 runs (1 to 3 atoms): 13 to 134 s each on 16 vCPUs (AMD EPYC).", "RPBE bands of a film, in VASP (8 atoms): 3,845 s on 16 vCPUs (Intel Xeon).", "RPBE single point of a film, in VASP (8 atoms): 295 s on 16 vCPUs (AMD EPYC).", "RPBE single point of a bulk crystal, in VASP, 2 runs (1 to 3 atoms): 8 to 131 s each on 16 vCPUs (AMD EPYC).", "PBEsol bands with spin–orbit coupling of a film, in VASP (8 atoms): 8,768 s on 16 vCPUs (AMD EPYC)."]}